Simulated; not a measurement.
{"formula": "BeAl2SiN4", "space_group": "I-42m", "property": "surface energy and band edges", "of": {"face": "(1 0 2)", "termination": "BeAl2SiN4, with BeAl2SiN4 at 1.49 Å beneath it as cut"}, "method": {"name": "r²SCAN on a slab, with HSE06 for the band edges that are marked so", "program": "dft", "known_error": "In our tests on ten faces, ionisation energies were on average 0.4 eV off in HSE06 and 0.8 in r²SCAN, and up to 1.1 and 1.7 too low (MgO), and seven faces' affinities 0.3 and 0.4 eV off on average, and up to 0.9 and 1.2; the surface energy is untested."}, "notes": ["The band edges are the crystal's own, and leave out the face's states in the gap.", "The cut breaks 7.9 Al–N (1.87 Å), 4.0 Be–N (1.82 Å) and 4.0 Si–N (1.76 Å) bonds per nm², for the two new faces together.", "The slab is bare and stoichiometric. A learned potential (PET-OMat) chose its cut and starting positions, from which r²SCAN relaxed it, with its middle held. A reconstruction may have been missed.", "The remaining notes are on the crystal's structure and ground state.", "The gap in r²SCAN is typically 20 to 30% too narrow, by our tests."], "caution": "Some of these results are doubtful; see the notes after them.", "values": {"surface_energy_J_per_m2": 2.58, "ionisation_energy_eV": 6.63, "electron_affinity_eV": 2.59, "ionisation_energy_hse06_eV": 7.16, "electron_affinity_hse06_eV": 2.48, "gap_at_face_eV": 2.55, "filled_surface_states_above_valence_top_eV": 1.24, "empty_surface_states_below_conduction_bottom_eV": 0.25, "tensile_surface_stress_averaged_over_directions_N_per_m": -0.6, "outer_atoms_move_out_from_slab_middle_A": {"N": -0.02, "Al": -0.15, "Si": -0.26, "Be": -0.24}}, "structure": {"cell": {"a": 4.22, "c": 8.446}, "sites": [["Be", "2a", 0, 0, 0], ["Al", "4d", 0, 0.5, 0.25], ["Si", "2b", 0, 0, 0.5], ["N", "8i", 0.2435, 0.2435, 0.3831]], "relaxed_in": "r²SCAN", "starting_structure": "a calculated one from the Alexandria database", "slab": {"atoms": 88, "thickness_A": 16.4, "surface_cell": {"a": 4.22, "b": 11.94, "gamma": 90.0}}}, "ground_state": {"method": "r²SCAN", "program": "dft", "energy_above_hull_meV_per_atom": 50, "magnetic_order": "none"}, "notes_on_the_results": {"notes": ["The face's states suggest that broken Si–N bonds are left dangling, and a face that rebonds can have a far lower energy and other band edges."]}, "run_times": {"this_property": ["The learned potential PET-OMat, first guess at the structure, which DFT may not use (8 atoms): 7 s on 4 vCPUs (AMD EPYC).", "The learned potential PET-OMat, screening and relaxations of candidate slabs, 3 runs (at most 128 atoms): from 51 s (1 face) to 7.8 min (13 faces) on 16 vCPUs, summing to 9.6 min.", "r²SCAN single point, 9 runs: from 10 s (48 atoms, 16 k-points, cell with vacuum) to 2.9 min (80 atoms, 77 k-points, cell with vacuum) on 16 vCPUs (AMD EPYC), summing to 5.4 min.", "r²SCAN single point, 2 runs (cell with vacuum): 17 s (32 atoms, 9 k-points) and 31 s (56 atoms, 6 k-points) on 4 vCPUs (AMD EPYC).", "r²SCAN single point, 5 runs: from 4 s (8 atoms, 144 k-points) to 37 s (32 atoms, 16 k-points, cell with vacuum) on 4 vCPUs, summing to 94 s.", "r²SCAN relaxation in a fixed cell (32 atoms, 16 k-points, cell with vacuum, 5 steps): 9 s on 16 vCPUs (AMD EPYC).", "r²SCAN relaxation in a fixed cell (56 atoms, 8 k-points, cell with vacuum, 5 steps): 4 s on one H100 GPU.", "r²SCAN relaxation in a fixed cell, 4 runs (cell with vacuum): from 16 s (48 atoms, 16 k-points, 5 steps) to 32 s (80 atoms, 12 k-points, 6 steps) on 16 vCPUs (AMD EPYC), summing to 92 s.", "r²SCAN single point with band energies, 3 runs (cell with vacuum): from 47 s (48 atoms, 16 k-points, bands at 24 k-points) to 51 s (88 atoms, 10 k-points, bands at 21 k-points) on 16 vCPUs (AMD EPYC), summing to 2.4 min.", "r²SCAN single point with band energies, 2 runs (8 atoms, bands at 1 k-point): 5 s (75 k-points) and 5 s (5×5×5 k-mesh) on 4 vCPUs (AMD EPYC).", "HSE06 single point with band energies (8 atoms, 75 k-points, bands at 1 k-point): 8 s on 16 vCPUs (Intel Xeon 6975P-C).", "HSE06 single point, 3 runs (cell with vacuum): from 27 s (32 atoms, 9 k-points) to 51 s (56 atoms, 6 k-points) on 16 vCPUs, summing to 1.9 min.", "Together these used 5.8 vCPU-hours and 4 s of an H100.", "These runs were for 3 cuts of its faces together."]}}